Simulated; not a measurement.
{"formula": "Dy2O3", "space_group": "Ia-3", "property": "point defect", "of": {"defect": "interstitial H"}, "method": {"name": "r²SCAN supercell at one k-point, searched from several starting structures in PBEsol, corrected for its size, and set against HSE06's band edges, with the energies of the states that are stable or nearly so from a larger supercell of 160 atoms", "program": "VASP 6.6.1, with our DFT code for the band edges and the permittivity, and pydefect 0.10.1 for the correction", "known_error": "Hydrogen's levels were 0.07 eV from measured ones on average in eight semiconductors, though in wide gaps it came out deep where a shallow state is also seen; formation energies were 0.5 eV off for Schottky and Frenkel pairs, nearly all in halides, and a like calculation of neutral oxygen vacancies was 0.8 eV off; those tests had no larger supercell."}, "notes": ["Aligned by the mean electrostatic potential, HSE06's valence-band top lies 0.71 eV below r²SCAN's, and its conduction-band bottom 0.25 eV above r²SCAN's, whose gap is 4.52 eV with the supercell's settings. The 4f electrons of Dy are held in the core, so any band edge, level or trapping that they would bring is left out. Unless it is said below, a deep level stays put while those edges move, so its depth changes by that edge's shift.", "Only its likeliest places were calculated, so a lower one may have been missed. Only the nearest neighbours are listed, so longer bonds may be left out. HSE06 often makes so wide a gap too narrow, by a few tenths of an eV or, in the widest, by over 2 eV, so levels may lie further from one edge or both than is given, and one just inside the true gap may be missed. The edges' error also passes into the formation energies of charged states, and of those with a shallow or localised carrier.", "The remaining notes are on the crystal's structure and ground state.", "Dy is calculated as trivalent, with its 4f electrons held in the core, so their moment and levels are left out. Its PAW file is pslibrary's, regenerated with an added f projector that was set by agreement with VASP.", "The gap in r²SCAN is usually too narrow, but the 4f levels that are left out, above all Pr's and Tb's, can really lie inside a wide gap, and make the real one narrower still."], "caution": "Some of these results are doubtful; see the notes after them.", "values": {"host_band_gap_eV": 5.48, "stable_charges": [1, -1], "transition_levels": [{"charges": "+1/-1", "above_valence_band_eV": 3.32, "below_conduction_band_eV": 2.16}], "formation_energy_with_fermi_level_at_valence_band_top_eV": {"+1": -1.92, "-1": 4.72}, "formation_energy_with_fermi_level_in_mid_gap_eV": 0.82, "growth_for_these_energies": {"favours_the_defect": "most", "chemical_potentials_from_elements_at_0_K_eV": {"H": -0.71}, "in_equilibrium_with": ["H₂ gas at 1000 K and 1 bar"]}}, "structure": {"cell": {"a": 10.598}, "sites": [["Dy", "8a", 0, 0, 0], ["Dy", "24d", 0.2825, 0, 0.25], ["O", "48e", 0.0986, 0.141, 0.6295]], "relaxed_in": "r²SCAN", "starting_structure": "a calculated one from the Materials Project"}, "ground_state": {"method": "r²SCAN", "program": "our DFT code", "energy_above_hull_meV_per_atom": 0, "magnetic_order_without_4f_moments": "none"}, "notes_on_the_results": {"notes": ["Charges from +1 to −1 were calculated, in a supercell of 80 atoms whose images lie 10.6 Å apart. There, at one mean-value k-point, away from Γ, VASP relaxed 13 defect structures with PBEsol, and then, with r²SCAN, the best at each charge that the defect held. A relaxation stops, often at its first step in the second functional, once it is predicted to gain under 4 meV more in the first or 8 meV in the second, and that gain is counted. One that runs out of steps may have up to 50 meV left. The size correction (after Kumagai and Oba) uses a static permittivity of 12.8.", "With r²SCAN, VASP also relaxed the states that are stable or nearly so in a larger supercell, of 160 atoms whose images lie 15.0 Å apart, and corrected them likewise. That changed their energies by +0.01 eV at +1, 0.00 eV at 0 and −0.04 eV at −1. The results include those changes, while the structures and any other state's energy are the first cell's. Counting from the valence-band top, the first cell alone gave (+1/−1) at 3.35 eV.", "The level (+1/−1) takes more than one electron at once (negative U), and there the charge 0 lies 1.45 eV higher with its electron self-trapped (and its self-interaction taken out).", "At a charge of +1, it has 1 O at 1.01 Å. At a charge of −1, it has 4 Dy at 2.30 Å and 6 O at 2.52 to 2.58 Å.", "These further numbers aren't settled. The distortion that traps the electron costs 1.24 eV, so that its light would peak at 3.53 eV.", "With the Fermi level at the valence-band top, the formation energy is 2.85 eV at a charge of 0. By these runs that charge is never stable.", "H₂ is taken as no richer than at 1000 K and 1 bar, and all else is at 0 K. Steam and hydrogen's other gaseous compounds are counted only as solids at 0 K, so in a crystal that hydrogen reduces easily the true formation energy is higher. With the Fermi level less than 1.92 eV above the valence-band top, or less than 0.76 eV below the conduction-band bottom, its energy is below zero, so it would form until it had pushed the Fermi level back.", "The remaining notes are on the crystal's structure and ground state.", "Only estimates put some other structures of this formula higher, so one may still be lower. They rest partly on a stored DFT result in VASP's r²SCAN+rVV10, shifted by a fit to the scale of our DFT code's r²SCAN, and partly on a structure that a learned potential relaxed, and DFT didn't."]}, "run_times": {"this_property": ["Our DFT code, r²SCAN single point (40 atoms, 3×3×3 k-mesh): 10 s on 4 vCPUs (AMD EPYC).", "Our DFT code, HSE06 single point with band energies (40 atoms, 2×2×2 k-mesh, bands at 2 k-points): 2.6 min on 16 vCPUs (AMD EPYC).", "Our DFT code, r²SCAN single point with band energies (40 atoms, 32 k-points, bands at 4 k-points): 18 s on 4 vCPUs (AMD EPYC).", "Our DFT code, r²SCAN DFPT Γ-point phonons, permittivity and Born charges with their ground state (40 atoms, 3×3×3 k-mesh): 9.3 min on 16 vCPUs (AMD EPYC).", "pydefect, finite-size charge corrections, 22 runs: 2 to 4 s each on 4 vCPUs (AMD EPYC), summing to 52 s.", "Its runs, timed or not, include those on the perfect crystal, and any on an element, but not those behind its hull of competing phases."]}}